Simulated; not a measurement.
{"material": "amorphous SiO₂/largely crystalline HfO₂ with an oxide layer of 50% C and 50% Y", "family": "dipole layers between amorphous silica and largely crystalline hafnia", "design": {"dopant": "Y", "codopant": "C", "share": 50}, "added_cations_1e14_per_cm2": {"C": 3.63, "Y": 3.63}, "method": "Learned potentials made this structure. NEP89 quenched the two films, and PET-MAD relaxed them, and then, with every mass set to 25 u, melted the middle of the stack at 5000 K, held it at 3200 K for 4.5 ps, cooled it to 1400 K in 9 ps and then to 100 K, and relaxed it. r²SCAN at 500 eV (PAW, Γ point, dipole correction) then relaxed it for up to 12 steps, towards 0.12 eV/Å. Atoms tagged 0 stayed where the potentials put them, and those tagged 2 moved as one body. The undoped stacks' and crystalline oxides' values were calculated beforehand in the DFT code, with the same PAW files. A threshold shift is the vacuum step of a blank, which is the same stack with a layer of HfO₂, less this stack's. In trials with C alone, no chain of bonds joined the silica to the hafnia in 12 of 16 cells. The shift of such a cell is that of two separate faces with the oxide between them, and not of a bonded gate stack. About half of the carbon was free CO₂.", "check_against_measurements": "This method missed its check: for six elements, differences between mean shifts were 0.32 V off, where 0.25 was allowed and predicting no change gives 0.44. That supports a large change's direction, and not its size. The other quantities are unchecked. No measured shift was compared for C. Measured with Y alone, in other stacks: −0.14 V for 0.1 nm of its oxide, and −0.22 V for 0.7 nm (Zheng et al., IEEE Transactions on Electron Devices, 2022).", "limits": "There is no silicon channel, gate metal or fixed charge, and the layer was put at the interface by hand. The potentials have no explicit long-range electrostatics. PET-MAD's energies favour large dipoles more than r²SCAN's do, so it probably exaggerates differences between layers. The slab's free faces can set its gap. The melt's height is fixed by an assumed volume for each oxide, which the added thickness mostly repeats.", "note": "This is one small glass. Its step scatters from glass to glass by 0.6 to 1.2 V, depending on the layer, so only the mean of many is a prediction. A state's shares are as the DFT code divides it among the atoms, and another division would give other shares.", "zero_of_the_shifts": "The blank only adds HfO₂ to HfO₂, which should shift nothing, yet its vacuum step lies 0.26 ± 0.05 V from that of the stack with no layer, for an unknown cause. So the zero of these shifts is unsure by about that much, and those from the blank were mostly more negative than the measured ones.", "threshold_shift_of_all_cells_V": {"mean": -0.481, "standard_error": 0.088, "cells": 124, "mean_from_the_stack_with_no_layer": -0.215}, "r2SCAN": {"vacuum_step_hafnia_less_silica_eV": -1.094, "slab_gap_eV": 4.517, "highest_filled_state_shares": {"O": 0.94, "Si": 0.0, "Hf": 0.05, "C": 0.0, "Y": 0.01}, "lowest_empty_state_shares": {"O": 0.41, "Si": 0.0, "Hf": 0.57, "C": 0.0, "Y": 0.01}, "threshold_shift_V": -0.524, "largest_force_left_eV_per_angstrom": 0.06, "dopants": {"C": {"effective_coordination_number": 2.68, "oxygen_bond_angstrom": 1.25, "share_of_its_oxygens_on_Si": 0.18, "share_of_its_oxygens_on_Hf": 0.09}, "Y": {"effective_coordination_number": 4.44, "oxygen_bond_angstrom": 2.197, "share_of_its_oxygens_on_Si": 0.18, "share_of_its_oxygens_on_Hf": 0.47}}, "Si_O_Si_bridges": 44, "oxygens_on_one_Si": 8, "O_O_bonds": 0}, "structure_from_the_learned_potentials": {"cell_angstrom": [10.5, 10.5, 30.0], "elements": "O O O O Si O Si O O O O O Si O O Si Si Si O Si Si O O O Si O Si O O Si O O O Si O O O O O Si Si O O Si O O O O O Si Si O O O O O O Si Si O Si O O O Si Si O O Si O O Si O O Hf Hf O O O O O O O O O Hf Hf O Hf O Hf Hf Hf Hf O O Hf O Hf O O O O O O O O Hf Hf O Hf Hf Hf O O O Hf O O O O O O Hf O Hf O O O O O O Hf Hf O O O Hf O O O O Hf Hf C O Y O O O O O Y Y C O O O Y O O O C O C O", "tags": "1011000011011110101110010000111011011111000100010111010000001110010100101121121211222112121112222122121112122222112222212112111112122121111222121111111111111111111111", "positions_angstrom": [[4.53, 5.606, 10.727], [8.443, 6.073, 7.929], [4.749, 3.316, 12.154], [6.791, 5.033, 12.47], [9.724, 2.888, 8.41], [2.887, 0.908, 8.115], [4.263, 3.494, 7.083], [10.034, 6.24, 5.919], [0.891, 9.223, 10.186], [1.614, 0.033, 15.079], [4.219, 4.968, 6.416], [9.964, 6.724, 10.064], [3.689, 1.735, 9.231], [3.128, 7.916, 10.597], [2.036, 8.024, 16.401], [7.697, 0.242, 5.94], [2.742, 10.428, 13.895], [8.454, 5.959, 6.296], [9.028, 0.604, 11.999], [2.197, 6.634, 17.151], [5.104, 4.935, 12.14], [3.634, 6.554, 8.278], [2.22, 6.694, 6.113], [8.646, 3.196, 12.066], [1.938, 1.7, 7.028], [7.77, 4.581, 5.706], [6.352, 8.117, 6.2], [4.83, 7.526, 6.056], [7.892, 5.119, 10.254], [6.029, 0.597, 10.463], [7.084, 1.795, 10.622], [3.028, 2.708, 6.327], [8.917, 8.851, 9.079], [9.078, 5.631, 9.287], [8.655, 2.882, 7.223], [9.456, 1.95, 9.723], [2.214, 9.692, 12.505], [4.466, 5.645, 13.409], [3.093, 1.816, 10.728], [8.606, 1.908, 11.082], [7.491, 9.409, 8.583], [9.236, 10.458, 5.497], [0.541, 7.594, 8.014], [1.854, 8.617, 11.372], [6.641, 9.567, 5.468], [3.904, 3.24, 8.675], [10.012, 4.357, 9.045], [6.758, 9.742, 10.006], [6.643, 8.289, 7.783], [3.292, 6.4, 9.955], [8.26, 4.76, 11.787], [5.157, 0.653, 11.842], [7.672, 0.173, 7.574], [1.837, 5.679, 10.435], [0.144, 10.117, 7.781], [0.609, 8.67, 5.613], [5.844, 3.1, 6.912], [0.024, 8.908, 8.862], [0.727, 7.261, 6.414], [7.322, 1.73, 5.388], [0.455, 6.197, 11.249], [9.752, 5.424, 12.139], [0.949, 5.616, 16.771], [1.306, 0.767, 5.856], [0.179, 10.134, 6.151], [4.031, 1.856, 12.069], [0.671, 2.4, 7.829], [0.983, 7.443, 12.123], [3.73, 6.478, 6.68], [7.495, 7.1, 5.654], [5.095, 0.968, 9.224], [7.357, 3.101, 6.294], [5.248, 3.789, 18.881], [5.154, 1.843, 20.895], [7.501, 7.109, 24.184], [1.288, 3.554, 20.439], [5.108, 8.86, 20.958], [8.648, 1.859, 24.612], [8.071, 0.02, 18.953], [8.975, 3.61, 22.799], [7.944, 7.144, 18.899], [7.639, 2.078, 20.273], [3.398, 5.355, 24.609], [1.001, 3.606, 22.606], [0.962, 8.858, 24.564], [9.137, 8.783, 19.089], [9.249, 1.734, 19.043], [8.65, 8.857, 24.612], [6.327, 3.574, 20.544], [6.249, 3.611, 22.599], [3.964, 8.85, 19.273], [3.862, 5.298, 19.217], [1.272, 7.105, 20.548], [7.501, 3.609, 24.185], [3.404, 8.862, 24.608], [6.208, 8.86, 24.553], [4.84, 8.861, 23.079], [0.251, 0.352, 18.757], [10.092, 8.859, 23.09], [3.403, 1.859, 24.608], [2.405, 5.384, 20.702], [3.72, 3.609, 22.791], [7.61, 5.178, 20.399], [10.398, 1.77, 20.95], [2.41, 1.759, 20.447], [3.724, 7.11, 22.799], [9.915, 9.019, 17.212], [4.84, 1.861, 23.078], [7.504, 0.108, 24.185], [0.959, 1.86, 24.567], [10.092, 1.86, 23.091], [2.254, 3.608, 24.189], [6.579, 0.11, 20.422], [10.208, 3.647, 19.148], [8.973, 7.112, 22.794], [6.203, 5.36, 24.556], [2.254, 7.109, 24.189], [6.25, 7.108, 22.597], [1.002, 7.112, 22.605], [5.088, 5.368, 20.951], [3.723, 0.112, 22.792], [10.373, 5.433, 20.984], [6.049, 7.617, 15.516], [2.258, 0.109, 24.19], [10.362, 8.921, 20.844], [6.532, 7.108, 20.439], [2.494, 7.042, 18.746], [7.595, 8.831, 20.706], [8.81, 2.277, 17.239], [0.956, 5.363, 24.557], [4.658, 2.212, 16.598], [8.646, 5.362, 24.608], [4.837, 5.359, 23.081], [1.28, 0.131, 20.49], [6.208, 1.862, 24.552], [2.444, 8.867, 20.626], [5.074, 7.131, 19.007], [1.184, 9.766, 16.884], [10.472, 7.073, 19.044], [8.976, 0.109, 22.799], [1.002, 0.108, 22.61], [6.251, 0.108, 22.599], [9.242, 5.498, 19.247], [10.088, 5.362, 23.084], [8.592, 0.441, 13.274], [6.45, 1.474, 15.474], [6.062, 9.584, 14.941], [3.56, 5.775, 16.969], [10.204, 4.424, 15.351], [1.506, 3.847, 12.97], [6.178, 3.652, 15.724], [5.223, 10.434, 18.93], [3.94, 1.889, 18.791], [8.414, 2.906, 15.394], [5.704, 2.424, 15.954], [2.657, 3.922, 14.981], [2.671, 10.196, 18.296], [7.769, 10.024, 13.488], [5.11, 5.781, 15.408], [9.259, 5.287, 17.136], [4.07, 9.723, 14.435], [9.059, 1.219, 14.146], [2.076, 3.881, 13.977], [3.168, 1.453, 13.367], [10.284, 5.106, 16.399], [2.602, 3.725, 18.849]]}, "structure_after_r2SCAN": {"cell_angstrom": [10.5, 10.5, 30.0], "elements": "O O O O Si O Si O O O O O Si O O Si Si Si O Si Si O O O Si O Si O O Si O O O Si O O O O O Si Si O O Si O O O O O Si Si O O O O O O Si Si O Si O O O Si Si O O Si O O Si O O Hf Hf O O O O O O O O O Hf Hf O Hf O Hf Hf Hf Hf O O Hf O Hf O O O O O O O O Hf Hf O Hf Hf Hf O O O Hf O O O O O O Hf O Hf O O O O O O Hf Hf O O O Hf O O O O Hf Hf C O Y O O O O O Y Y C O O O Y O O O C O C O", "tags": "1011000011011110101110010000111011011111000100010111010000001110010100101121121211222112121112222122121112122222112222212112111112122121111222121111111111111111111111", "positions_angstrom": [[4.549, 5.582, 10.687], [8.443, 6.073, 7.929], [4.824, 3.29, 12.085], [6.823, 5.019, 12.467], [9.724, 2.888, 8.41], [2.887, 0.908, 8.115], [4.263, 3.494, 7.083], [10.034, 6.24, 5.919], [0.904, 9.207, 10.17], [1.546, 0.108, 14.85], [4.219, 4.968, 6.416], [9.946, 6.716, 10.07], [3.703, 1.732, 9.215], [3.149, 7.886, 10.573], [2.013, 7.979, 15.975], [7.697, 0.242, 5.94], [2.763, 10.45, 13.786], [8.454, 5.959, 6.296], [9.111, 0.523, 11.851], [2.203, 6.577, 16.684], [5.129, 4.911, 12.093], [3.634, 6.554, 8.278], [2.22, 6.694, 6.113], [8.643, 3.133, 12.107], [1.938, 1.7, 7.028], [7.77, 4.581, 5.706], [6.352, 8.117, 6.2], [4.83, 7.526, 6.056], [7.9, 5.046, 10.244], [6.041, 0.587, 10.447], [7.101, 1.78, 10.622], [3.028, 2.708, 6.327], [8.917, 8.85, 9.079], [9.071, 5.62, 9.288], [8.655, 2.882, 7.223], [9.464, 1.958, 9.71], [2.277, 9.696, 12.406], [4.47, 5.603, 13.355], [3.109, 1.81, 10.704], [8.628, 1.867, 11.063], [7.491, 9.409, 8.583], [9.236, 10.458, 5.497], [0.541, 7.594, 8.014], [1.876, 8.589, 11.334], [6.641, 9.567, 5.468], [3.904, 3.24, 8.675], [10.012, 4.357, 9.045], [6.748, 9.724, 9.998], [6.643, 8.289, 7.783], [3.302, 6.377, 9.933], [8.283, 4.718, 11.778], [5.171, 0.63, 11.82], [7.672, 0.173, 7.574], [1.837, 5.67, 10.383], [0.144, 10.117, 7.781], [0.609, 8.67, 5.613], [5.844, 3.1, 6.912], [0.024, 8.908, 8.862], [0.727, 7.261, 6.414], [7.322, 1.73, 5.388], [0.472, 6.171, 11.222], [9.786, 5.357, 12.098], [0.966, 5.548, 16.321], [1.306, 0.767, 5.856], [0.179, 10.134, 6.151], [4.068, 1.856, 12.023], [0.671, 2.4, 7.829], [1.004, 7.42, 12.094], [3.73, 6.478, 6.68], [7.495, 7.1, 5.654], [5.118, 0.984, 9.207], [7.357, 3.101, 6.294], [5.241, 3.703, 18.39], [5.161, 1.736, 20.378], [7.535, 7.008, 23.681], [1.293, 3.45, 19.946], [5.127, 8.76, 20.455], [8.683, 1.759, 24.109], [8.058, -0.073, 18.468], [9.009, 3.51, 22.296], [7.929, 7.015, 18.394], [7.641, 1.974, 19.81], [3.432, 5.255, 24.106], [1.035, 3.506, 22.103], [0.996, 8.758, 24.062], [9.102, 8.665, 18.611], [9.235, 1.641, 18.585], [8.684, 8.757, 24.109], [6.335, 3.475, 20.044], [6.283, 3.511, 22.096], [3.962, 8.738, 18.809], [3.846, 5.191, 18.744], [1.27, 7.012, 20.058], [7.535, 3.508, 23.682], [3.438, 8.762, 24.105], [6.242, 8.76, 24.05], [4.874, 8.761, 22.576], [0.216, 0.248, 18.266], [10.126, 8.759, 22.587], [3.437, 1.759, 24.105], [2.416, 5.29, 20.222], [3.754, 3.508, 22.288], [7.624, 5.052, 19.881], [10.416, 1.673, 20.445], [2.419, 1.668, 19.975], [3.759, 7.009, 22.296], [9.836, 8.911, 16.734], [4.874, 1.76, 22.576], [7.538, 0.007, 23.682], [0.993, 1.76, 24.064], [10.126, 1.76, 22.588], [2.288, 3.507, 23.686], [6.575, 0.007, 19.914], [10.228, 3.549, 18.647], [9.007, 7.012, 22.291], [6.238, 5.259, 24.053], [2.288, 7.008, 23.687], [6.285, 7.007, 22.094], [1.037, 7.011, 22.102], [5.107, 5.27, 20.454], [3.758, 0.011, 22.289], [10.385, 5.333, 20.476], [6.188, 7.635, 15.321], [2.292, 0.008, 23.688], [10.381, 8.832, 20.337], [6.536, 6.986, 19.931], [2.488, 6.963, 18.284], [7.595, 8.716, 20.197], [8.735, 2.255, 16.823], [0.99, 5.263, 24.054], [4.773, 2.087, 16.177], [8.68, 5.261, 24.106], [4.871, 5.258, 22.578], [1.316, 0.016, 19.978], [6.242, 1.761, 24.049], [2.47, 8.742, 20.195], [5.076, 7.019, 18.504], [1.099, 9.685, 16.534], [10.462, 6.98, 18.551], [9.01, 0.008, 22.296], [1.036, 0.008, 22.107], [6.285, 0.008, 22.096], [9.258, 5.386, 18.741], [10.122, 5.262, 22.582], [8.657, 0.227, 13.1], [6.522, 1.441, 14.952], [6.098, 9.57, 14.706], [3.572, 5.72, 16.532], [10.278, 4.318, 14.889], [1.774, 4.016, 12.761], [6.279, 3.585, 15.375], [5.221, 10.31, 18.414], [3.941, 1.783, 18.325], [8.478, 2.806, 14.928], [5.798, 2.358, 15.526], [2.613, 3.696, 14.901], [2.604, 10.108, 17.971], [7.8, 9.826, 13.198], [5.349, 5.77, 15.261], [9.27, 5.223, 16.619], [4.052, 9.741, 14.397], [9.143, 0.9, 14.041], [2.184, 3.86, 13.839], [3.192, 1.474, 13.302], [10.319, 5.028, 15.92], [2.599, 3.622, 18.359]]}, "run_times": ["melt and quench of 2 cells with the learned potential PET-MAD, 64 runs (166 atoms): 2,106 to 6,745 s each on 4 vCPUs (AMD EPYC, Intel Xeon).", "r²SCAN relaxation, 125 runs (166 atoms): 161 to 999 s each on 16 vCPUs (AMD EPYC, Intel Xeon).", "HSE06 single point, 4 runs (166 atoms): 435 to 1,223 s each on 16 vCPUs (AMD EPYC, Intel Xeon)."]}